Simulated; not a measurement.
{"material": "amorphous Hf₀.₉Al₀.₁O₁.₆₇N₀.₁₉ on GaN", "family": "amorphous insulators on GaN and silicon carbide", "design": {"channel": "GaN", "host": "Hf", "guest": "Al", "share": 0.1, "nitrogen": 0.1}, "what": "one cell of amorphous Hf₀.₉Al₀.₁O₁.₆₇N₀.₁₉", "formula": "Al4Hf32N6O61", "method": "Quenched from the melt with the learned potential PET-MAD, which also gave the vibrations, and relaxed with its cell in r²SCAN (our DFT code). The gap with vibrations is from one snapshot, so its difference from the gap at rest is noisy. A gap is at Γ. It passes over one filled level for every 20 anions, and up to as many empty ones that are spread over fewer than ten atoms. The optical permittivity is from r²SCAN in VASP.", "check_against_measurements": {"summary": "Barriers for holes were compared with 18 photoemission values from three groups, mostly of simple oxides on GaN. A change of insulator within one group's values was 0.63 eV off, against 1.03 eV for predicting no change, but among the metal oxides alone it was hardly better than predicting no change. Barriers for electrons failed the same check (1.6 eV off, no better than no change), and oxynitrides, the interface's own dipole and the other properties are unchecked.", "properties": {"barrier for holes": {"bar": "missed, with an error in a change of 0.63 eV, where 0.5 was allowed and predicting no change gives 1.03", "least_change_taken_as_resolved": "0.65 eV"}}, "failed": {"barrier for electrons": "an error in a change of 1.63 eV, against a bar of 0.50 and 1.60 for predicting no change"}}, "known_limit": "Against 12 measured cases on GaN and SiC, ten of this method's conduction edges were within about 0.8 eV, as often high as low. MgO's was about 3 eV too low, and that of an oxide of Al and Ti 1.5 eV too high. So a change in the barrier for electrons between insulators was no better than predicting none.", "caveats": ["By our own rule, a cell is partly crystallised if its cations' strongest Bragg peak is over half a perfect crystal's. Glassy ones have 0.15 to 0.4 of it, and some lie between.", "The hybrid's gaps of these glasses can miss those of real films by about 2 eV either way. Silica's is 9.9 eV against a measured 8.9 (Afanas'ev and Stesmans, 2000), and MgO's barriers on GaN are 2.3 eV for holes and 0.1 for electrons, against a measured 1.2 and 2.8 (Supardan and colleagues, 2019)."], "quench_ps": 13.8, "partly_crystallised": false, "density_g_cm3": 8.333, "optical_permittivity_zz": 4.086, "gap_ev": {"r2scan": 4.124, "hse06": 5.074, "dielectric_dependent_pbe0": 5.782, "dielectric_dependent_pbe0_with_vibrations": 5.514}, "cations": {"Al": {"anions_around": 4.25, "median_bond_angstrom": 1.79}, "Hf": {"anions_around": 6.281, "median_bond_angstrom": 2.109}}, "largest_force_left_ev_angstrom": 0.03, "structure_from_learned_potential": {"lattice_angstrom": [[11.12, 0.0, 0.0], [0.0, 11.12, 0.0], [0.0, 0.0, 11.12]], "sites_fractional": [["O", 0.3586, 0.5549, 0.1897], ["Hf", 0.1736, 0.3794, 0.9738], ["Hf", 0.8008, 0.288, 0.6767], ["Hf", 0.5286, 0.3376, 0.45], ["O", 0.3572, 0.4242, 0.9686], ["O", 0.0602, 0.6916, 0.7432], ["O", 0.3574, 0.8085, 0.7291], ["Hf", 0.9565, 0.806, 0.2795], ["Hf", 0.4626, 0.8477, 0.5786], ["Hf", 0.4249, 0.3821, 0.1383], ["O", 0.8266, 0.8516, 0.7098], ["O", 0.816, 0.7881, 0.1485], ["Hf", 0.7127, 0.9816, 0.8143], ["Hf", 0.8553, 0.2275, 0.0214], ["O", 0.6739, 0.6198, 0.892], ["O", 0.936, 0.2422, 0.1988], ["O", 0.9619, 0.172, 0.7192], ["O", 0.4108, 0.2606, 0.3163], ["Hf", 0.323, 0.4479, 0.6023], ["O", 0.8187, 0.4157, 0.3368], ["Hf", 0.6071, 0.5397, 0.6301], ["Al", 0.8567, 0.5526, 0.4132], ["O", 0.6673, 0.3643, 0.568], ["O", 0.1612, 0.4885, 0.8234], ["N", 0.3378, 0.8324, 0.1871], ["Hf", 0.1318, 0.5463, 0.4087], ["O", 0.0913, 0.921, 0.3145], ["Hf", 0.0237, 0.0811, 0.2231], ["O", 0.4049, 0.2772, 0.5837], ["Hf", 0.7817, 0.9608, 0.0985], ["N", 0.2141, 0.1016, 0.207], ["O", 0.9041, 0.29, 0.5226], ["Hf", 0.0621, 0.2078, 0.5683], ["N", 0.3985, 0.5482, 0.7405], ["O", 0.245, 0.3358, 0.1458], ["O", 0.5925, 0.7247, 0.6363], ["O", 0.7369, 0.6061, 0.5036], ["Hf", 0.4256, 0.8478, 0.9283], ["O", 0.1862, 0.6789, 0.3121], ["O", 0.2041, 0.5901, 0.5852], ["N", 0.8693, 0.4611, 0.724], ["O", 0.9458, 0.0633, 0.0494], ["Hf", 0.3275, 0.1049, 0.5921], ["O", 0.0174, 0.1608, 0.3893], ["O", 0.616, 0.1713, 0.4222], ["O", 0.2811, 0.4393, 0.4101], ["Al", 0.9333, 0.3009, 0.353], ["O", 0.7603, 0.5787, 0.138], ["O", 0.6481, 0.9157, 0.5023], ["Al", 0.6299, 0.0688, 0.5421], ["O", 0.8812, 0.9731, 0.253], ["N", 0.556, 0.4329, 0.2863], ["Hf", 0.9437, 0.7934, 0.8417], ["O", 0.2624, 0.7253, 0.9418], ["O", 0.8873, 0.7888, 0.4422], ["O", 0.4479, 0.1942, 0.0996], ["O", 0.5808, 0.4312, 0.0426], ["O", 0.9077, 0.6314, 0.9312], ["O", 0.0192, 0.2704, 0.9384], ["Hf", 0.949, 0.5895, 0.1022], ["O", 0.8591, 0.4137, 0.0454], ["O", 0.949, 0.6118, 0.2927], ["O", 0.2245, 0.1922, 0.9447], ["O", 0.719, 0.1079, 0.6682], ["O", 0.4845, 0.6772, 0.9867], ["Hf", 0.2684, 0.952, 0.314], ["Hf", 0.2239, 0.2735, 0.3137], ["Hf", 0.2514, 0.665, 0.7725], ["Hf", 0.5134, 0.8605, 0.2376], ["O", 0.7337, 0.0812, 0.9607], ["O", 0.7798, 0.2876, 0.8627], ["Hf", 0.6665, 0.7068, 0.0495], ["Hf", 0.2336, 0.6884, 0.1316], ["O", 0.5564, 0.9138, 0.8172], ["Hf", 0.497, 0.5202, 0.8961], ["O", 0.6197, 0.4393, 0.7834], ["Hf", 0.0362, 0.5122, 0.6847], ["O", 0.4607, 0.7674, 0.4132], ["O", 0.0729, 0.3838, 0.3425], ["Hf", 0.5573, 0.1465, 0.2418], ["O", 0.4439, 0.0163, 0.3116], ["O", 0.1853, 0.1148, 0.699], ["Hf", 0.463, 0.5943, 0.3324], ["N", 0.4771, 0.5107, 0.5083], ["O", 0.1127, 0.5188, 0.0765], ["O", 0.3454, 0.9896, 0.9806], ["O", 0.65, 0.9954, 0.2221], ["O", 0.5771, 0.8701, 0.0587], ["O", 0.7892, 0.8559, 0.9355], ["Hf", 0.7849, 0.4757, 0.882], ["O", 0.7034, 0.2334, 0.155], ["O", 0.1377, 0.3636, 0.6143], ["O", 0.2222, 0.1695, 0.4673], ["Hf", 0.7079, 0.4147, 0.1855], ["Hf", 0.081, 0.1141, 0.8534], ["Al", 0.3077, 0.1191, 0.0619], ["O", 0.5764, 0.6899, 0.2252], ["O", 0.0535, 0.7443, 0.1204], ["O", 0.0397, 0.9395, 0.8597], ["O", 0.3083, 0.9424, 0.5035], ["O", 0.9805, 0.5492, 0.5129], ["O", 0.4913, 0.0315, 0.6132], ["Hf", 0.756, 0.7855, 0.5563]]}, "structure_after_r2scan": {"lattice_angstrom": [[11.185, -0.145, 0.035], [-0.145, 11.309, 0.097], [0.035, 0.097, 10.841]], "sites_fractional": [["O", 0.3595, 0.5557, 0.1914], ["Hf", 0.1749, 0.3781, 0.9764], ["Hf", 0.7959, 0.289, 0.6767], ["Hf", 0.5233, 0.3357, 0.4548], ["O", 0.3571, 0.4233, 0.9684], ["O", 0.0626, 0.6903, 0.7413], ["O", 0.3598, 0.8119, 0.73], ["Hf", 0.9561, 0.8042, 0.2755], ["Hf", 0.4657, 0.8532, 0.5784], ["Hf", 0.4235, 0.3809, 0.1425], ["O", 0.827, 0.8513, 0.7043], ["O", 0.8113, 0.7907, 0.1553], ["Hf", 0.7188, 0.9777, 0.8096], ["Hf", 0.8543, 0.2306, 0.0216], ["O", 0.6755, 0.6248, 0.8795], ["O", 0.9273, 0.2323, 0.2022], ["O", 0.9562, 0.1676, 0.7307], ["O", 0.4079, 0.2597, 0.3185], ["Hf", 0.3197, 0.4437, 0.6109], ["O", 0.8208, 0.4143, 0.3366], ["Hf", 0.604, 0.5434, 0.6306], ["Al", 0.8566, 0.5482, 0.4158], ["O", 0.6656, 0.3659, 0.57], ["O", 0.1675, 0.489, 0.8219], ["N", 0.3415, 0.8308, 0.1804], ["Hf", 0.1343, 0.54, 0.41], ["O", 0.092, 0.9197, 0.3097], ["Hf", 0.0283, 0.0806, 0.2218], ["O", 0.4, 0.2769, 0.5966], ["Hf", 0.7811, 0.9598, 0.1004], ["N", 0.219, 0.0984, 0.2067], ["O", 0.9029, 0.2769, 0.5213], ["Hf", 0.0622, 0.2039, 0.5786], ["N", 0.3993, 0.556, 0.7396], ["O", 0.2427, 0.3364, 0.1503], ["O", 0.5897, 0.7252, 0.6287], ["O", 0.7383, 0.6076, 0.5023], ["Hf", 0.4266, 0.8494, 0.929], ["O", 0.1851, 0.6768, 0.3141], ["O", 0.205, 0.5846, 0.5853], ["N", 0.8665, 0.4585, 0.7257], ["O", 0.9579, 0.0713, 0.0401], ["Hf", 0.324, 0.1006, 0.604], ["O", 0.0368, 0.171, 0.3846], ["O", 0.6131, 0.1758, 0.4207], ["O", 0.2758, 0.4295, 0.4169], ["Al", 0.934, 0.3003, 0.3519], ["O", 0.7589, 0.578, 0.1218], ["O", 0.649, 0.9207, 0.5002], ["Al", 0.6293, 0.0706, 0.5398], ["O", 0.8856, 0.9733, 0.251], ["N", 0.5543, 0.4357, 0.2885], ["Hf", 0.9445, 0.7911, 0.8361], ["O", 0.2671, 0.7249, 0.9415], ["O", 0.8909, 0.7922, 0.4438], ["O", 0.4473, 0.1994, 0.0967], ["O", 0.5794, 0.4331, 0.0424], ["O", 0.9083, 0.6298, 0.9279], ["O", 0.0185, 0.2785, 0.9393], ["Hf", 0.9529, 0.5838, 0.1009], ["O", 0.861, 0.4123, 0.0494], ["O", 0.9406, 0.6153, 0.291], ["O", 0.2201, 0.1923, 0.9483], ["O", 0.7189, 0.1079, 0.6672], ["O", 0.4905, 0.6819, 0.9849], ["Hf", 0.2697, 0.9477, 0.3117], ["Hf", 0.2178, 0.2709, 0.3206], ["Hf", 0.2531, 0.6667, 0.768], ["Hf", 0.5152, 0.8606, 0.2365], ["O", 0.7432, 0.0773, 0.957], ["O", 0.7704, 0.2918, 0.866], ["Hf", 0.6717, 0.712, 0.0403], ["Hf", 0.2346, 0.686, 0.1312], ["O", 0.5624, 0.9098, 0.8097], ["Hf", 0.495, 0.5256, 0.8973], ["O", 0.6135, 0.4423, 0.7865], ["Hf", 0.0341, 0.5118, 0.6904], ["O", 0.4587, 0.7692, 0.4124], ["O", 0.0698, 0.3878, 0.3334], ["Hf", 0.5559, 0.1463, 0.2397], ["O", 0.4439, 0.0133, 0.3062], ["O", 0.1785, 0.1098, 0.7091], ["Hf", 0.4685, 0.5954, 0.3317], ["N", 0.4739, 0.5062, 0.5102], ["O", 0.1151, 0.5179, 0.0758], ["O", 0.3541, 0.9952, 0.9723], ["O", 0.6514, 0.0008, 0.2221], ["O", 0.583, 0.8728, 0.0563], ["O", 0.7906, 0.8522, 0.936], ["Hf", 0.7781, 0.4773, 0.8855], ["O", 0.6977, 0.2408, 0.152], ["O", 0.1288, 0.3612, 0.6203], ["O", 0.2251, 0.1696, 0.4798], ["Hf", 0.7058, 0.4178, 0.1851], ["Hf", 0.0717, 0.1116, 0.8679], ["Al", 0.3118, 0.1185, 0.0576], ["O", 0.5825, 0.6943, 0.2262], ["O", 0.0542, 0.7395, 0.1164], ["O", 0.0376, 0.9339, 0.8603], ["O", 0.3071, 0.9438, 0.5055], ["O", 0.9815, 0.5429, 0.5133], ["O", 0.4903, 0.0348, 0.6097], ["Hf", 0.7526, 0.7878, 0.5504]]}, "run_times": ["r²SCAN and HSE06 on the channel's crystal in our DFT code (4 atoms): 11 s on 16 vCPUs (Intel Xeon).", "melt, quench and vibrations of the glass with PET-MAD, 6 runs (103 atoms): 1,560 to 2,195 s each on 4 vCPUs (AMD EPYC).", "r²SCAN relaxation of the glass in our DFT code, 6 runs (103 atoms): 261 to 811 s each on 16 vCPUs (Intel Xeon).", "levels of the glass in our DFT code, once with HSE06 and twice with dielectric-dependent PBE0, 6 runs (103 atoms): 676 to 2,539 s each on 16 vCPUs (Intel Xeon).", "melt and quench of the insulator on the channel with PET-MAD, 10 runs (285 atoms): 1,154 to 3,133 s each on 16 vCPUs (AMD EPYC).", "r²SCAN relaxation of the stack in our DFT code, 10 runs (375 atoms): 382 to 754 s each on 16 vCPUs (Intel Xeon)."]}